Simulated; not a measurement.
{"formula": "FePS3", "space_group": "C2/m", "property": "the electronic and static permittivities, Born charges and optical vibrations at Γ", "method": {"name": "the dielectric response, starting from the crystal as relaxed in HSE06", "program": "our DFT code", "as_run": ["Our DFT code calculated the response to a field and the vibrations at Γ by perturbation theory in HSE06, for the relaxed crystal, in its magnetic order and averaged over that order's domains. The force constants come from a coarser k-mesh than usual, on which soft polar vibrations come out too soft."], "in_general": "Perturbation theory gives the electronic permittivity and, except in most magnets, the Born charges. Where it can't take the ground state's functional, another stands in. Harmonic vibrations give the ions' part. Against measurements, r²SCAN's electronic permittivity was typically 5% off (HSE06's 2%), at worst 31% high or 66% low, and the top frequency 3%. Across 120 crystals, r²SCAN's static permittivity was typically 4% off below 20, and 21% above. Our DFT code gives the electrons' response and force constants. A repeat uses VASP. Our own scripts take slopes where runs give only forces or Berry phases, impose symmetry and sum rules, find the modes, and apply Gonze and Lee's formulas."}, "caution": "Some of these results are doubtful; see the notes after them.", "structure": {"cell": {"a": 5.964, "b": 10.357, "c": 7.539, "beta": 105.52}, "sites": [["Fe", "4g", 0, 0.1695, 0], ["P", "4i", 0.4508, 0, 0.8503], ["S", "4i", 0.2429, 0, 0.2177], ["S", "8j", 0.2378, 0.3355, 0.2198]], "relaxed_in": "HSE06", "starting_structure": "a measured one from the Crystallography Open Database"}, "values": {"electronic_permittivity": null, "static_permittivity": null, "refractive_index": null, "birefringence": null, "lowest_optical_vibration_at_Γ_in_cm⁻¹": null, "highest_vibration_at_Γ_without_the_longitudinal_shift_in_cm⁻¹": null, "highest_vibration_at_Γ_with_the_longitudinal_shift_in_cm⁻¹": null}, "notes_on_the_results": {"notes": ["Our DFT code calculated the response to a field and the vibrations at Γ by perturbation theory in HSE06, for the relaxed crystal, in its magnetic order and averaged over that order's domains. The force constants come from a coarser k-mesh than usual, on which soft polar vibrations come out too soft.", "This tool's values are printed only as calculated, and are too unsure to count as results. The response to a field didn't converge with the k-points of our usual mesh, and a run on a finer one gave no result. It has a soft vibration that may be polar, which may need a finer k-mesh than is used for a cell of this size.", "Electronic permittivity ε∞, with the ions held: 5.87 along b, and from 3.08 to 5.86 in the plane of a and c, with a mean of 4.94. Well below the gap and above the vibrations, the mean gives a refractive index of 2.222, and the birefringence is 0.666. Light that passes straight through the layers has indices of 2.421 and 2.422, which differ by 0.001.", "Born charges in e, as means over directions: Fe +1.90 (principal values +0.85, +2.38 and +2.47), P +2.12 (principal values +0.53, +2.91 and +2.91), S1 −1.34 (principal values −2.19, −1.32 and −0.49), S2 −1.34 (principal values −2.20, −1.38 and −0.43).", "The static permittivity is too unsure to count as a result. A polar vibration, at 42 cm⁻¹, is too near zero to tell whether the crystal would distort, since for such a vibration a real frequency under 51 cm⁻¹ can't be told from an imaginary one. As calculated, the static permittivity would be 46.4 along b, and from 3.29 to 11.1 in the plane of a and c, with a mean of 20.2. The polar vibrations' mean frequency, weighted by what each adds and taken over inverse squares, is only roughly 45 cm⁻¹.", "Optical vibrations at Γ, without the longitudinal shift, run from 42 to 595 cm⁻¹, and number 27. The lowest one's kinetic energy is 69% Fe and 24% S, and the highest one's 83% P and 17% S. With the field that a long polar wave brings, the highest frequency in any direction is 615 cm⁻¹, and that vibration's kinetic energy is 60% P and 39% S."], "on_the_method": {"caveats": ["This tool's values are printed only as calculated, and are too unsure to count as results. The response to a field didn't converge with the k-points of our usual mesh, and a run on a finer one gave no result. It has a soft vibration that may be polar, which may need a finer k-mesh than is used for a cell of this size.", "The static permittivity is too unsure to count as a result. A polar vibration, at 42 cm⁻¹, is too near zero to tell whether the crystal would distort, since for such a vibration a real frequency under 51 cm⁻¹ can't be told from an imaginary one."]}}, "run_times": {"this_calculation": ["Our DFT code, HSE06 DFPT Γ-point phonons with their ground state (20 atoms, 12 k-points, spin-polarised): 5.2 h on 32 vCPUs (Intel Xeon).", "Our DFT code, HSE06 single point (20 atoms, 24 k-points, spin-polarised): 55 s on 16 vCPUs (AMD EPYC).", "Our DFT code, HSE06 DFPT permittivity and Born charges with their ground state (20 atoms, 24 k-points, spin-polarised): 91 min on 32 vCPUs (AMD EPYC).", "Our DFT code, HSE06 DFPT permittivity and Born charges with their ground state, unfinished (20 atoms, 72 k-points, spin-polarised): 19 h on 32 vCPUs (AMD EPYC).", "Together these used 831 vCPU-hours."]}}